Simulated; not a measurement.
{"formula": "Ca3Co(SeO3)4", "space_group": "I4_1/a", "property": "effective masses", "method": {"name": "r²SCAN+U without spin–orbit coupling or phonons, as the bare bands' conductivity masses, averaged over each edge's carriers at 300 K", "program": "The DFT code and BoltzTraP2 26.3.1"}, "notes": ["A carrier's mass is the harmonic mean over directions.", "The distance to the next band is the least at one k-point, among the states within 0.1 eV of the edge.", "A density-of-states mass is that of one band with both spins which would hold as many carriers.", "The moments are held in their order, which a real crystal may have lost at 300 K. Another order, even of nearly the same energy, can halve or double a heavy mass.", "Values are capped at 50 mₑ. A heavier mass is only rough, and the interpolation's noise can make it far too light.", "These masses can depend strongly on the U, and with the same U two codes differed by a quarter in one of our tests. Real carriers in such a crystal may hop as small polarons, which are left out.", "Coordinates of k are in the reciprocal axes of the conventional cell.", "The remaining notes are on the crystal's structure and ground state.", "In our tests on oxides, the gap in r²SCAN with a U missed measured ones by 0.5 eV on average, and was about as often too wide as too narrow.", "r²SCAN+U can choose the wrong magnetic order, or give one to a crystal that really has none."], "caution": "Some of these results are doubtful; see the notes after them.", "values": {"electron_mass_mₑ": 14, "electron_masses_by_direction_mₑ": {"in the ab plane": 13, "along c": 18}, "electron_density_of_states_mass_mₑ": 8.9, "effective_density_of_conduction_states_at_300_K_per_cm3": 6.7e+20, "conduction_bottom_at": "Γ", "distance_to_the_next_conduction_band_of_its_spin_eV": 0.0, "distance_to_the_conduction_bottom_of_the_other_spin_eV": 0.53, "hole_mass_mₑ": 9.0, "hole_masses_by_direction_mₑ": {"in the ab plane": 6.4, "along c": "over 50"}, "hole_density_of_states_mass_mₑ": 6.7, "effective_density_of_valence_states_at_300_K_per_cm3": 4.4e+20, "valence_top_at": "near k = (0.43, 0.43, 0)", "distance_to_the_next_valence_band_of_its_spin_eV": 0.0, "distance_to_the_valence_top_of_the_other_spin_eV": 0.55}, "structure": {"origin_choice": 2, "cell": {"a": 7.589, "c": 22.575}, "sites": [["Ca", "4a", 0, 0.25, 0.125], ["Ca", "8e", 0, 0.25, 0.3009], ["Co", "4b", 0, 0.25, 0.625], ["Se", "16f", 0.1689, 0.0703, 0.4414], ["O", "16f", 0.0825, 0.446, 0.8752], ["O", "16f", 0.0991, 0.0599, 0.6746], ["O", "16f", 0.1283, 0.3948, 0.0306]], "relaxed_in": "r²SCAN+U (U = 2.3 eV on Co)", "starting_structure": "a calculated one from the Materials Project"}, "ground_state": {"method": "r²SCAN+U", "program": "dft", "energy_above_hull_meV_per_atom": 0, "magnetic_order": "ferromagnetic", "kind_of_order_is_decided_in_this_method": false}, "notes_on_the_results": {"notes": ["The conduction band comes within 0.02 eV of its bottom at a point near k = (0.43, 0.43, 0) too.", "Holes, whose edge lies at a point near k = (0.43, 0.43, 0): 6.39 mₑ in the ab plane and 52 along c, with a harmonic mean of 9.03. Their density-of-states mass, that of one band with both spins which would hold as many carriers as all their valleys do, is 6.72 mₑ. At the edge's own wavevector, the next band of its spin lies 0.02 eV lower. Among the states within 0.1 eV of the edge, that vertical distance falls to zero. The other spin's edge lies about 0.55 eV lower.", "The remaining notes are on the crystal's structure and ground state.", "The magnetic order is undecided, since the lowest states are too close to rank with confidence.", "The gap depends on the order: in r²SCAN+U and on the same k-points, another state, with opposed spins and no net moment, has a gap that is 0.06 eV wider."], "on_the_method": {"known_error": "We have no test on magnets or on bands as narrow as its electrons' and holes', whose masses depend strongly on the functional and the U, and whose real carriers often hop as small polarons."}}, "run_times": {"this_property": ["r²SCAN+U single point with band energies, 6 runs (40 atoms, 75 k-points, spin-polarised): from 28 s (bands at 1 k-point) to 6.2 min (bands at 320 k-points) on 16 vCPUs (AMD EPYC), summing to 15 min.", "BoltzTraP2, band interpolation and Boltzmann transport (40 atoms, 10 bands, 140 irreducible k-points): 3 s on 4 vCPUs (AMD EPYC).", "Together these used 4.0 vCPU-hours."]}}